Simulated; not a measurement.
{"formula": "C12H12N2Te2", "space_group": "P-1", "property": "relaxed structure and formation energy", "method": {"name": "r²SCAN+rVV10", "program": "dft", "known_error": "On molecular and organic crystals with hydrogen in our tests, none with a Hubbard U, it put 14 formation energies 0.1 eV per atom below their measured enthalpies, and made volumes 5% too small, on average. Its competing phases and elements may have used any of our builds. Put on one zero, their energies agreed within 0.13 meV per atom in nine of ten, but about one magnetic run in fifty ended in another state."}, "notes": ["The values with spin–orbit coupling rest on a further run, with no atom moved. All the others leave it out.", "The hull is built from a list of measured and predicted phases of these elements, in the same method. Most of those were relaxed by a learned potential and then loosely by DFT, which in a few left the potential's cell as it was.", "The formation energy leaves out zero-point energy, which matters with so much hydrogen.", "The cohesive energy is relative to free atoms, and not to free molecules.", "An organic compound can lie far above the hull and still keep, since its bonds change only over high barriers.", "A label such as C1 counts that element's sites, in the structure's order.", "The formation energy is relative to graphite, H₂ molecules, N₂ molecules and trigonal Te.", "Our list of phases has no other structure of this formula, so none was compared."], "caution": "Some of these results are doubtful; see the notes after them.", "structure": {"cell": {"a": 6.725, "b": 7.425, "c": 7.666, "alpha": 63.83, "beta": 67.42, "gamma": 87.57}, "sites": [["C", "2i", 0.0222, 0.1783, 0.1352], ["C", "2i", 0.0616, 0.7147, 0.0179], ["C", "2i", 0.074, 0.3358, 0.7723], ["C", "2i", 0.2832, 0.2854, 0.7209], ["C", "2i", 0.2852, 0.6587, 0.958], ["C", "2i", 0.3509, 0.183, 0.8838], ["H", "2i", 0.0148, 0.4156, 0.6493], ["H", "2i", 0.3108, 0.5833, 0.858], ["H", "2i", 0.3113, 0.5551, 0.0989], ["H", "2i", 0.3912, 0.3246, 0.558], ["H", "2i", 0.4111, 0.7925, 0.8681], ["H", "2i", 0.5137, 0.1422, 0.8513], ["N", "2i", 0.2223, 0.1284, 0.088], ["Te", "2i", 0.1732, 0.915, 0.5372]], "relaxed_in": "r²SCAN+rVV10", "before_relaxation": {"source": "a measured one from the Crystallography Open Database", "space_group": "P-1", "cell": {"a": 6.804, "b": 7.6, "c": 7.721, "alpha": 63.64, "beta": 66.9, "gamma": 86.84}, "sites": [["C", "2i", 0.024, 0.1801, 0.1319], ["C", "2i", 0.0613, 0.7154, 0.018], ["C", "2i", 0.0718, 0.3303, 0.7757], ["C", "2i", 0.2816, 0.2891, 0.7152], ["C", "2i", 0.2855, 0.6613, 0.9525], ["C", "2i", 0.3508, 0.1832, 0.8786], ["H", "2i", 0.0172, 0.393, 0.6701], ["H", "2i", 0.2957, 0.5771, 0.8841], ["H", "2i", 0.3166, 0.5893, 0.078], ["H", "2i", 0.3745, 0.3301, 0.5706], ["H", "2i", 0.3902, 0.7825, 0.8528], ["H", "2i", 0.4934, 0.1506, 0.8427], ["N", "2i", 0.2216, 0.1264, 0.0845], ["Te", "2i", 0.1684, 0.9132, 0.539]]}}, "values": {"formation_energy_eV_per_atom": 0.035, "energy_above_hull_meV_per_atom": 209, "cohesive_energy_eV_per_atom": 4.79, "band_gap_eV": 1.55, "gap_is_direct": true, "least_direct_gap_eV": 1.55, "density_g_per_cm3": 2.33, "volume_Å3_per_atom": 11.19, "magnetic_order": "none", "formation_energy_with_spin_orbit_eV_per_atom": 0.036, "band_gap_with_spin_orbit_eV": 1.54, "least_direct_gap_with_spin_orbit_eV": 1.54, "dimensions_of_bonding": 0, "is_polar": false, "nearest_neighbours_Å": {"C–H": 1.08, "C–N": 1.33, "C–C": 1.38, "C–Te": 2.13}, "neighbours": {"C1": "1 N at 1.33 Å, 1 C at 1.41 Å (N–C–C 124°) and 1 Te at 2.13 Å", "C2": "3 C (1 at 1.39, 1 at 1.41 and 1 at 1.49 Å)", "C3 and C4": "1 H at 1.08 Å and 2 C at 1.38 to 1.39 Å (C–C–C 118 to 120°)", "C5": "3 H (2 at 1.09 and 1 at 1.10 Å) and 1 C at 1.49 Å", "C6": "1 H at 1.09 Å, 1 N at 1.34 Å and 1 C at 1.38 Å (N–C–C 123°)", "H1, H2, H3, H4, H5 and H6": "1 C at 1.08 to 1.10 Å", "N": "2 C at 1.33 and 1.34 Å (118° apart)", "Te": "1 C at 2.13 Å and 1 Te at 2.73 Å (C–Te–Te 86°)"}, "lowest_mixture_of_other_formulas": [{"formula": "C", "share_of_atoms": 0.375}, {"formula": "NH3", "space_group": "P2_13", "share_of_atoms": 0.286, "formation_energy_eV_per_atom": -0.365, "structure_is_from": "the Materials Project"}, {"formula": "CH4", "space_group": "I-43m", "share_of_atoms": 0.268, "formation_energy_eV_per_atom": -0.258, "structure_is_from": "the Materials Project"}, {"formula": "Te", "share_of_atoms": 0.071}], "energy_above_that_mixture_meV_per_atom": 209}, "measured": ["Measured at 93 K: a = 6.804 Å, b = 7.600 Å, c = 7.721 Å, α = 63.64°, β = 66.90° and γ = 86.84° (Chauhan et al., Dalton transactions, 2013; COD 7022013). The relaxed volume is 3.7% smaller. In the measured cell, the relaxed fractional coordinates put every atom but H within 0.05 Å of its measured place, and every H within 0.25 Å. A measured place of H is often rough, above all where it was found with X-rays, which hardly see H and put it too near the atom that it is bonded to.", "Measured: volume 11.63 Å³/atom (93 K, diffraction)."], "notes_on_the_results": {"notes": ["DFT reaches this structure both by itself and after a learned potential has taken the relaxation's first steps. No distortion of lower symmetry was looked for, except any that an order of spins or orbitals brings, so the crystal may be unstable against one.", "The strongest bonds, judged by their lengths, form separate C₁₂H₁₂N₂Te₂ groups, and the shortest contact between those is H–H at 2.16 Å. Between atoms other than H it is C–C at 3.48 Å.", "No moments survive from a start with parallel spins.", "The band gap is direct, at the zone-boundary point k = (0.5, 0, 0.5). The valence bands are as high at a point near k = (0.5, 0.17, 0.42), to within 0.01 eV. Here k is in the reciprocal axes of the conventional cell.", "In our tests on crystals of molecules, so narrow a gap in r²SCAN+rVV10 was typically 25 to 40% narrower than HSE06's, which may itself be too narrow."]}, "run_times": {"relaxation_and_ground_state": ["The learned potential PET-MAD, first guess at the structure, which DFT may not use (28 atoms): 24 s on 4 vCPUs (AMD EPYC).", "r²SCAN+rVV10 single point, 3 runs (28 atoms): from 5 s (3×3×3 k-mesh) to 9 s (36 k-points, spin-polarised) on 16 vCPUs (AMD EPYC), summing to 22 s.", "r²SCAN+rVV10 relaxation, 5 runs (28 atoms): from 8 s (36 k-points, 2 steps) to 24 s (36 k-points, 15 steps) on 16 vCPUs (AMD EPYC), summing to 74 s.", "r²SCAN+rVV10 single point with band energies, 2 runs (28 atoms, 36 k-points): 6 s (bands at 16 k-points) and 7 s (bands at 126 k-points) on 16 vCPUs (AMD EPYC).", "r²SCAN+rVV10+SOC single point with band energies (28 atoms, 3×3×3 k-mesh, bands at 12 k-points): 14 s on 16 vCPUs (AMD EPYC).", "Together these used 34 vCPU-minutes."]}}